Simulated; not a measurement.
{"formula": "Ba2Ti2Fe2As4O", "space_group": "I4/mmm", "property": "a calculation that gave no result", "of": {"calculation": "a slab", "settings": {"faces": 3, "most_electrons": 2100, "hybrid_electrons": 1200, "states": true, "thickness": 12, "hybrid": false}, "face": "(1 0 1)", "cut": "2 of 2"}, "method": {"name": "a slab, for the crystal as relaxed in r²SCAN", "program": "dft"}, "notes": ["Those differ slightly, which adds to the error of any difference between the runs, and can by itself fail a check.", "The remaining notes are on the crystal's structure and ground state.", "In square sheets of Fe in tetrahedra, r²SCAN gives moments that are too large, and often a gap. Real crystals with such sheets are mostly metals, with smaller moments or, as in FeSe and LiFeAs, no magnetic order.", "r²SCAN can give a metal moments that are too large, or that the real one lacks, and can choose the wrong order."], "caution": "The crystal's structure or ground state is in some doubt; see the notes after the results.", "structure": {"cell": {"a": 4.043, "c": 27.907}, "sites": [["Ba", "4e", 0, 0, 0.132], ["Ti", "4c", 0, 0.5, 0], ["Fe", "4d", 0, 0.5, 0.25], ["As", "4e", 0, 0, 0.2991], ["As", "4e", 0, 0, 0.4362], ["O", "2a", 0, 0, 0]], "relaxed_in": "r²SCAN", "starting_structure": "a measured one from the Crystallography Open Database"}, "ground_state": {"method": "r²SCAN", "program": "dft", "energy_above_hull_meV_per_atom": 1, "magnetic_order": "ferrimagnetic"}, "notes_on_the_results": {"notes": ["The slab of (1 0 1) gave no values. A run needed more time or memory than it was given.", "The remaining notes are on the crystal's structure and ground state.", "In its magnetic order, a distortion strains the crystal by up to 0.7%, which is averaged out in the structure that is given."]}, "run_times": {"this_calculation": ["The learned potential PET-OMat, first guess at the structure, which DFT may not use (22 atoms): 10 s on 4 vCPUs (AMD EPYC).", "The learned potential PET-OMat, screening and relaxations of candidate slabs, 3 runs (at most 96 atoms): from 64 s (1 face) to 2.8 min (10 faces) on 16 vCPUs, summing to 5.0 min.", "r²SCAN relaxation in a fixed cell, 3 runs (spin-polarised, cell with vacuum): from 8.3 min (22 atoms, 49 k-points, 4 steps) to 15 h (66 atoms, 15 k-points, 7 steps) on 16 vCPUs (AMD EPYC), summing to 21 h.", "r²SCAN single point (22 atoms, 100 k-points, spin-polarised, cell with vacuum): 6.1 min on 16 vCPUs (AMD EPYC).", "r²SCAN single point, 3 runs (22 atoms, spin-polarised): from 2.6 min (500 k-points) to 4.0 min (504 k-points) on 16 vCPUs (AMD EPYC), summing to 10 min.", "r²SCAN single point, 2 runs (66 atoms, 28 k-points, spin-polarised, cell with vacuum): 7.5 to 9.5 min each on 32 vCPUs (AMD EPYC).", "r²SCAN relaxation in a fixed cell, unfinished, 2 runs (66 atoms, 15 k-points, spin-polarised, cell with vacuum): 6.9 to 7.2 h each on 16 vCPUs (AMD EPYC).", "r²SCAN relaxation in a fixed cell, with its SCF unconverged (66 atoms, 15 k-points, spin-polarised, cell with vacuum): 2.9 h on 16 vCPUs (AMD EPYC).", "r²SCAN relaxation in a fixed cell, out of memory (66 atoms, 15 k-points, spin-polarised, cell with vacuum): 3 s on 32 vCPUs (AMD EPYC).", "Together these used 617 vCPU-hours."]}}